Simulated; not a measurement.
{"formula": "Li2Tl2NpSe4", "space_group": "C2/m", "property": "effective masses", "method": {"name": "r²SCAN+rVV10 without spin–orbit coupling or phonons, as the bare bands' conductivity masses, averaged over each edge's carriers at 300 K", "program": "The DFT code and BoltzTraP2 26.3.1", "known_error": "We have no test on magnets or on bands as narrow as its electrons', whose masses depend strongly on the functional, and whose real carriers often hop as small polarons."}, "notes": ["A carrier's mass is the harmonic mean over directions.", "The distance to the next band is the least at one k-point, among the states within 0.1 eV of the edge.", "The moments are held in their order, which a real crystal may have lost at 300 K. Another order, even of nearly the same energy, can halve or double a heavy mass.", "Values are capped at 50 mₑ. A heavier mass is only rough, and the interpolation's noise can make it far too light.", "In reality an actinide's 5f bands are much changed by spin–orbit coupling and by correlation, which are left out, so the figures for any edge that is made of them are only a rough guide.", "The remaining notes are on the crystal's structure and ground state.", "A partly filled 5f shell has several states in r²SCAN, and a calculation can end in one that is up to 0.1 eV per atom above the lowest, with another gap and another ranking of the magnetic orders.", "The ground state's moments on neptunium are the spins alone, without the orbital moments that spin–orbit coupling brings. The real moments on neptunium, and their order, may be quite different, or they may vanish.", "r²SCAN puts the filled 5f levels of neptunium too high and the empty ones too low, so the real gap may be much wider than r²SCAN's.", "The ground state's two gaps alone don't show whether spin–orbit coupling has inverted the bands.", "With spin–orbit coupling a gap in r²SCAN+rVV10 is usually too narrow, unless the bands are inverted, so it needn't be nearer the real one than the gap without.", "r²SCAN+rVV10 can choose the wrong magnetic order, or give one to a crystal that really has none."], "caution": "Some of these results are doubtful; see the notes after them.", "values": {"electron_mass_mₑ": 7.9, "electron_masses_by_direction_mₑ": {"along b": 3.8, "at 6° from a": 9.6, "at 6° from the normal to the ab plane": "over 50"}, "electron_density_of_states_mass_mₑ": 9.3, "effective_density_of_conduction_states_at_300_K_per_cm3": 7.1e+20, "distance_to_the_next_conduction_band_of_its_spin_eV": 0.01, "hole_mass_mₑ": 0.94, "hole_masses_by_direction_mₑ": {"normal to the ab plane": 0.65, "along a": 1.1, "along b": 1.3}, "hole_density_of_states_mass_mₑ": 0.86, "effective_density_of_valence_states_at_300_K_per_cm3": 2e+19, "distance_to_the_next_valence_band_of_its_spin_eV": 0.0}, "structure": {"cell": {"a": 15.271, "b": 4.216, "c": 7.638, "beta": 110.96}, "sites": [["Li", "4i", 0.3165, 0, 0.0108], ["Tl", "4i", 0.139, 0, 0.5603], ["Np", "2a", 0, 0, 0], ["Se", "4i", 0.1978, 0, 0.181], ["Se", "4i", 0.4843, 0, 0.2369]], "relaxed_in": "r²SCAN+rVV10", "starting_structure": "a calculated one from the Alexandria database"}, "ground_state": {"method": "r²SCAN+rVV10", "program": "dft", "energy_above_hull_meV_per_atom": 20, "magnetic_order": "antiferromagnetic"}, "notes_on_the_results": {"notes": ["Spin–orbit coupling, which is left out, takes much of r²SCAN+rVV10's gap, so the real masses may be far from these, and even several times lighter.", "Electrons: 3.84 mₑ along b, 9.57 at 6° from a and 72 at 6° from the normal to the ab plane, with a harmonic mean of 7.92. Their density-of-states mass, with all bands and valleys, is 9.28 mₑ. At the edge's own wavevector, the next band of its spin lies 0.12 eV higher. Among the states within 0.1 eV of the edge, that vertical distance falls to about 0.01 eV.", "The magnetic cell is twice as large as the crystal's primitive cell. That folds the bands, so the next band can be the same one, brought from another wavevector."]}, "run_times": {"this_property": ["r²SCAN+rVV10 single point with band energies, 7 runs (18 atoms, 108 k-points, spin-polarised): from 7.6 min (bands at 39 k-points) to 12 min (bands at 222 k-points) on 16 vCPUs (Intel Xeon), summing to 72 min.", "BoltzTraP2, band interpolation and Boltzmann transport (18 atoms, 16 bands, 557 irreducible k-points): 38 s on 4 vCPUs (AMD EPYC).", "Together these used 19 vCPU-hours."]}}